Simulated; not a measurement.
{"formula": "GaP", "space_group": "P6_3mc", "property": "core-level binding energy in X-ray photoemission", "of": {"line": "Ga 2p3/2"}, "method": {"name": "HSE06 without the valence electrons' spin–orbit coupling, with a core electron taken out of one atom in a supercell of 48 atoms, and the valence electrons relaxed (ΔSCF)", "program": "dft", "known_error": "In our tests without moments, this calculation in HSE06 put 15 measured lines of elements past Ti too low by 0.4 to 2.8 eV, so only differences between one element's crystals should be set against measurements."}, "notes": ["The hole leaves the supercell charged. The DFT code adds 0.23 eV for its periodic images, with the electrons' permittivity of 9.1 to 9.4 that it gives in r²SCAN.", "Counted from the valence band's top, an energy tells as much of that top as of the atom's charge, and a spectrum that is counted from the Fermi level would lie higher.", "The energies are the calculation's own, with no measured line to set their scale. In the supercell, the DFT code's search for a lower state of the electrons was off. Satellites, vibrations and surfaces are left out.", "The remaining notes are on the crystal's structure and ground state.", "The gap in r²SCAN is typically 20 to 30% too narrow, by our tests."], "structure": {"cell": {"a": 3.843, "c": 6.334}, "sites": [["Ga", "2b", "1/3", "2/3", 0], ["P", "2b", "1/3", "2/3", 0.3739]], "relaxed_in": "r²SCAN", "starting_structure": "a calculated one from the Open Quantum Materials Database"}, "values": {"binding_energy_from_the_valence_band_top_eV": 1113.6, "counted_from": "the valence band's top"}, "ground_state": {"method": "r²SCAN", "program": "dft", "energy_above_hull_meV_per_atom": 10, "magnetic_order": "none"}, "notes_on_the_results": {"notes": ["The same calculation in plain r²SCAN gives 1119.26 eV. Part of that difference is the core's own, and alike in all of the element's crystals.", "The remaining notes are on the crystal's structure and ground state.", "The crystal lies 10 meV per atom above another structure of this formula, a measured one (COD 9008846) in space group F-43m."]}, "run_times": {"this_property": ["HSE06 single point (4 atoms, 144 k-points): 7 s on 16 vCPUs (AMD EPYC).", "r²SCAN DFPT permittivity and Born charges with their ground state (4 atoms, 320 k-points, 1,568-point k-mesh for the field's response in a reduced basis): 75 s on 4 vCPUs (AMD EPYC).", "pydefect, image-charge correction: 2 s on 4 vCPUs (Intel Xeon).", "HSE06 ΔSCF core-level binding energy from a ground state and a spin-polarised core-hole run (48 atoms, 9 k-points): 24 min on 32 vCPUs (Intel Xeon).", "r²SCAN single point (4 atoms, 108 k-points): 2 s on 4 vCPUs (AMD EPYC).", "r²SCAN ΔSCF core-level binding energy from a ground state and a spin-polarised core-hole run (48 atoms, 9 k-points): 42 s on 16 vCPUs (AMD EPYC).", "Together these used 13 vCPU-hours."]}}